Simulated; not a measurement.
{"formula": "Fe3Co4Rh", "space_group": "P4/mmm", "property": "orbital make-up of the electronic states", "method": {"name": "r²SCAN, with Löwdin's projections of the states", "program": "our DFT code", "known_error": "In our tests on 61 crystals, our DFT code and VASP agreed within 0.05 eV on a centre and 1 point on a share nine times in ten, but another choice of orbitals often changes a share by 10 to 60% of itself, and typically moves a centre by 0.1 eV, or by 0.3 for an early metal's d and 0.7 for a metal's p."}, "notes": ["Our DFT code projects the states on free atoms' orbitals, made orthogonal by Löwdin's method, and our own script averages over energy, so counts and shares are approximate.", "A shell's centre is the mean energy of the middle 80% of its filled states, over all its element's atoms, and its marks are the means around their 10% and 90% points. Its count includes its share of the bonds, so a formally empty shell has one too.", "Energies are from the Fermi level, and states are counted down to −12 eV. A shell may have gaps between its marks, so its centre is a mean and needn't be a level. Weight in a distant band can pull a mark far out, and the centre too.", "Densities of states are of both spins, and are converged to about 5%, except beside narrow peaks and in dips. Those at the Fermi level are averaged over about 0.1 eV, so beside a steep edge they take in its tail.", "The rest of the states lies in shells that aren't named, such as most elements' outer s, or in no orbital, as between the atoms. Most metals' empty p shells aren't projected on, so their neighbours' counts and shares take in part of that weight.", "The remaining notes are on the crystal's structure and ground state.", "r²SCAN puts the magnetic metals Cr, Fe and Co too low in energy beside many of their compounds, so one that has been made can seem unstable, most of all where that element is among its competing phases.", "r²SCAN can give a metal moments that are too large, or that the real one lacks, and can choose the wrong order."], "caution": "The crystal's structure or ground state is in some doubt; see the notes after the results.", "values": {"filled_shells": {"Fe 3d": {"electrons_per_atom": 6.6, "centre_eV": -3.37, "lower_mark_eV": -5.4, "upper_mark_eV": -1.6}, "Co 3d": {"electrons_per_atom": 7.7, "centre_eV": -2.94, "lower_mark_eV": -5.1, "upper_mark_eV": -1.3}, "Rh 4d": {"electrons_per_atom": 8.4, "centre_eV": -3.42, "lower_mark_eV": -5.5, "upper_mark_eV": -1.2}}, "states_at_the_fermi_level_per_eV_per_atom": 0.72, "mean_states_per_eV_per_atom_in_ranges_from_the_fermi_level": {"−1.5 to 0 eV": 0.65, "−0.3 to 0 eV": 0.59, "0 to 0.3 eV": 0.67, "0 to 1.5 eV": 1.0}, "shares_at_the_fermi_level_percent": {"Co 3d": 41, "Fe 3d": 26, "Rh 4d": 19, "the rest": 14}, "states_at_the_fermi_level_per_eV_per_atom_of_its_element": {"Fe 3d": 0.5, "Co 3d": 0.58, "Rh 4d": 1.11}}, "structure": {"cell": {"a": 4.004, "c": 5.866}, "sites": [["Fe", "1a", 0, 0, 0], ["Fe", "1b", 0, 0, 0.5], ["Fe", "1c", 0.5, 0.5, 0], ["Co", "4i", 0, 0.5, 0.2392], ["Rh", "1d", 0.5, 0.5, 0.5]], "relaxed_in": "r²SCAN", "starting_structure": "a calculated one from the Alexandria database"}, "ground_state": {"method": "r²SCAN", "program": "our DFT code", "energy_above_hull_meV_per_atom": 34, "magnetic_order": "ferromagnetic"}, "notes_on_the_results": {"notes": ["Within 1.5 eV of the Fermi level the density of states, per eV and atom and averaged over about 0.1 eV, is highest (2.23) at the upper end of that range. Within 1.5 eV of the Fermi level it is lowest (0.29) at −0.60 eV.", "The remaining notes are on the crystal's structure and ground state.", "The ground state leaves out spin–orbit coupling, which is strong on Rh, and can change or remove the moments, and with them the order and any gap."]}, "run_times": {"this_property": ["Our DFT code, r²SCAN single point with density of states (8 atoms, 486 k-points, 2,816-point k-mesh for the density of states, spin-polarised): 19 s on 16 vCPUs (AMD EPYC)."]}}